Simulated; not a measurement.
{"formula": "Y2FeAgC", "space_group": "P4/mmm", "property": "orbital make-up of the electronic states", "method": {"name": "r²SCAN, with Löwdin's projections of the states", "program": "our DFT code", "known_error": "In our tests on 61 crystals, our DFT code and VASP agreed within 0.05 eV on a centre and 1 point on a share nine times in ten, but another choice of orbitals often changes a share by 10 to 60% of itself, and typically moves a centre by 0.1 eV, or by 0.3 for an early metal's d and 0.7 for a metal's p."}, "notes": ["Our DFT code projects the states on free atoms' orbitals, made orthogonal by Löwdin's method, and our own script averages over energy, so counts and shares are approximate.", "A shell's centre is the mean energy of the middle 80% of its filled states, over all its element's atoms, and its marks are the means around their 10% and 90% points. Its count includes its share of the bonds, so a formally empty shell has one too.", "Energies are from the Fermi level, and states are counted down to −12 eV, or −17 for Y 4d and C 2p. A shell may have gaps between its marks, so its centre is a mean and needn't be a level. Weight in a distant band can pull a mark far out, and the centre too.", "Densities of states are of both spins, and are converged to about 5%, except beside narrow peaks and in dips. Those at the Fermi level are averaged over about 0.1 eV, so beside a steep edge they take in its tail.", "The rest of the states lies in shells that aren't named, such as most elements' outer s, or in no orbital, as between the atoms. Most metals' empty p shells aren't projected on, so their neighbours' counts and shares take in part of that weight.", "The d shell of Y is wide enough to take in part of the neighbours' states, so its weight in the filled states and at the Fermi level can be too high.", "The remaining notes are on the crystal's structure and ground state.", "r²SCAN can give a metal moments that are too large, or that the real one lacks, and can choose the wrong order."], "structure": {"cell": {"a": 5.007, "c": 3.743}, "sites": [["Y", "2e", 0, 0.5, 0.5], ["Fe", "1a", 0, 0, 0], ["Ag", "1c", 0.5, 0.5, 0], ["C", "1b", 0, 0, 0.5]], "relaxed_in": "r²SCAN", "starting_structure": "a calculated one from the Open Quantum Materials Database"}, "values": {"filled_shells": {"Y 4d": {"electrons_per_atom": 2.1, "centre_eV": -2.21, "lower_mark_eV": -6.3, "upper_mark_eV": -0.4}, "Fe 3d": {"electrons_per_atom": 6.7, "centre_eV": -2.34, "lower_mark_eV": -4.4, "upper_mark_eV": -0.7}, "Ag 4d": {"electrons_per_atom": 9.7, "centre_eV": -5.2, "lower_mark_eV": -5.4, "upper_mark_eV": -4.9}, "C 2p": {"electrons_per_atom": 3.5, "centre_eV": -3.04, "lower_mark_eV": -4.9, "upper_mark_eV": -1.3}}, "states_at_the_fermi_level_per_eV_per_atom": 0.39, "mean_states_per_eV_per_atom_in_ranges_from_the_fermi_level": {"−1.5 to 0 eV": 0.63, "−0.3 to 0 eV": 0.36, "0 to 0.3 eV": 0.62, "0 to 1.5 eV": 0.51}, "shares_at_the_fermi_level_percent": {"Y 4d": 51, "Fe 3d": 19, "C 2p": 3, "Ag 4d": 2, "the rest": 25}, "states_at_the_fermi_level_per_eV_per_atom_of_its_element": {"Y 4d": 0.49, "Fe 3d": 0.36, "Ag 4d": 0.04, "C 2p": 0.06}}, "ground_state": {"method": "r²SCAN", "program": "our DFT code", "energy_above_hull_meV_per_atom": 0, "magnetic_order": "antiferromagnetic"}, "notes_on_the_results": {"notes": ["Within 1.5 eV of the Fermi level the density of states, per eV and atom and averaged over about 0.1 eV, is highest (1.18) at −0.75 eV. It stays above half of that from −0.93 to −0.33 eV. Within 1.5 eV of the Fermi level it is lowest (0.27) at +1.45 eV."]}, "run_times": {"this_property": ["Our DFT code, r²SCAN single point with density of states (10 atoms, 245 k-points, 1,521-point k-mesh for the density of states, spin-polarised): 19 s on 16 vCPUs (AMD EPYC)."]}}